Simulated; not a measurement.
{"formula": "Na3Sc2NpS6", "space_group": "C2/m", "property": "orbital make-up of the electronic states", "method": {"name": "r²SCAN, with Löwdin's projections of the states", "program": "our DFT code", "known_error": "In our tests on 61 crystals, our DFT code and VASP agreed within 0.05 eV on a centre and 1 point on a share nine times in ten, but another choice of orbitals often changes a share by 10 to 60% of itself, and typically moves a centre by 0.1 eV, or by 0.3 for an early metal's d and 0.7 for a metal's p."}, "notes": ["Our DFT code projects the states on free atoms' orbitals, made orthogonal by Löwdin's method, and our own script averages over energy, so counts and shares are approximate.", "A shell's centre is the mean energy of the middle 80% of its filled states, over all its element's atoms, and its marks are the means around their 10% and 90% points. Its count includes its share of the bonds, so a formally empty shell has one too.", "In reality the 5f states of Np are much changed by spin–orbit coupling and by correlation, which are left out, so their figures are only a rough guide.", "The shares of the highest filled and the lowest empty state are means over any states that are degenerate with them. Those within 0.3 eV can differ, since a flatter band nearby can outweigh that state.", "The rest of the states lies in shells that aren't named, such as most elements' outer s, or in no orbital, as between the atoms. Most metals' empty p shells aren't projected on, so their neighbours' counts and shares take in part of that weight.", "The d shells of Sc and Np are wide enough to take in part of the neighbours' states, so their weight in the filled states can be too high.", "The remaining notes are on the crystal's structure and ground state.", "A partly filled 5f shell has several states in r²SCAN, and a calculation can end in one that is up to 0.1 eV per atom above the lowest, with another gap and another ranking of the magnetic orders.", "The ground state's moments on neptunium are the spins alone, without the orbital moments that spin–orbit coupling brings. The real moments on neptunium, and their order, may be quite different, or they may vanish.", "r²SCAN puts the filled 5f levels of neptunium too high and the empty ones too low, so the real gap may be much wider than r²SCAN's.", "The ground state's two gaps alone don't show whether spin–orbit coupling has inverted the bands.", "With spin–orbit coupling a gap in r²SCAN is usually too narrow, unless the bands are inverted, so it needn't be nearer the real one than the gap without.", "r²SCAN can choose the wrong magnetic order, or give one to a crystal that really has none."], "structure": {"cell": {"a": 6.711, "b": 11.642, "c": 6.965, "beta": 108.87}, "sites": [["Na", "2a", 0, 0, 0], ["Na", "4g", 0, 0.3352, 0], ["Sc", "4h", 0, 0.1677, 0.5], ["Np", "2d", 0, 0.5, 0.5], ["S", "4i", 0.2227, 0, 0.7227], ["S", "8j", 0.2496, 0.3239, 0.7215]], "relaxed_in": "r²SCAN", "starting_structure": "a calculated one from the Alexandria database"}, "values": {"filled_shells": {"Sc 3d": {"electrons_per_atom": 1.6, "centre_eV": null, "lower_mark_eV": null, "upper_mark_eV": -2.1}, "Np 6d": {"electrons_per_atom": 2.0, "centre_eV": null, "lower_mark_eV": null, "upper_mark_eV": -2.8}, "Np 5f": {"electrons_per_atom": 4.2, "centre_eV": -0.4, "lower_mark_eV": -2.2, "upper_mark_eV": -0.1}, "S 3p": {"electrons_per_atom": 4.9, "centre_eV": -3.25, "lower_mark_eV": -4.5, "upper_mark_eV": -2.2}}, "shares_within_0.3_eV_of_the_valence_band_top_percent": {"Np 5f": 85, "S 3p": 9, "Sc 3d": 5, "the rest": 2}, "shares_within_0.3_eV_of_the_conduction_band_bottom_percent": {"Sc 3d": 61, "Np 6d": 18, "S 3p": 8, "Np 5f": 4, "the rest": 10}, "shares_of_the_highest_filled_state_percent": {"Np 5f": 78, "S 3p": 16, "Sc 3d": 4, "the rest": 2}, "shares_of_the_lowest_empty_state_percent": {"Sc 3d": 61, "Np 6d": 23, "S 3p": 7, "the rest": 10}}, "ground_state": {"method": "r²SCAN", "program": "our DFT code", "energy_above_hull_meV_per_atom": 15, "magnetic_order": "antiferromagnetic"}, "notes_on_the_results": {"notes": ["Part of Sc 3d lies far down, among the s bands, which pull its lower mark down to −9.5 eV, and can pull its centre too, which comes out at −3.67 eV, so neither is given as a value.", "Part of Np 6d lies far down, among the s bands, which pull its lower mark down to −13.0 eV, and can pull its centre too, which comes out at −5.30 eV, so neither is given as a value.", "Energies are from the valence-band top, and states are counted down to −12 eV, or −17 for Sc 3d, Np 6d and S 3p. A shell may have gaps between its marks, so its centre is a mean and needn't be a level. Weight in a distant band can pull a mark far out, and the centre too."]}, "run_times": {"this_property": ["Our DFT code, r²SCAN single point with density of states (24 atoms, 75 k-points, 405-point k-mesh for the density of states, spin-polarised): 8.0 min on 16 vCPUs (Intel Xeon)."]}}